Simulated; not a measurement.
{"formula": "Mn5Al", "space_group": "C2/m", "property": "Bader charges", "method": {"name": "r²SCAN, with Bader's analysis of the density", "program": "our DFT code", "known_error": "In our tests on over 100 crystals, our DFT code's and VASP's mean charges of an element differed by 0.01 e in the median, and by about 0.3 e at most, in perchlorates, where our DFT code's match a calculation with all the electrons."}, "notes": ["Sites are numbered by element in the order of the structure's list, and are given only where an element's atoms differ by 0.05 e or more.", "A Bader charge is not an oxidation state: in a salt it's usually smaller, and in an alloy it also counts how the atoms share the space.", "Our own script averages the atoms' charges, and gives any maximum of the density on a bond between two like atoms of a non-metal or metalloid to those atoms.", "Electrons between the atoms, as in an electride, count as an atom's unless the density has a maximum there.", "The remaining notes are on the crystal's structure and ground state.", "r²SCAN can give a metal moments that are too large, or that the real one lacks, and can choose the wrong order.", "r²SCAN's large moments on Mn made several metals' volumes over 5% too large in our tests."], "caution": "The crystal's structure or ground state is in some doubt; see the notes after the results.", "structure": {"cell": {"a": 9.198, "b": 4.334, "c": 5.321, "beta": 125.44}, "sites": [["Mn", "2a", 0, 0, 0], ["Mn", "4i", 0.3364, 0, 0.622], ["Mn", "4i", 0.3296, 0, 0.1172], ["Al", "2c", 0, 0, 0.5]], "relaxed_in": "r²SCAN", "starting_structure": "a calculated one from the Alexandria database"}, "values": {"mean_charges_e": {"Mn": -0.07, "Al": 0.36}, "charges_of_unlike_sites_e": {"Mn1": -0.01, "Mn2": -0.08, "Mn3": -0.09}, "mean_basin_volumes_Å3": {"Mn": 14.6, "Al": 13.3}}, "ground_state": {"method": "r²SCAN", "program": "our DFT code", "energy_above_hull_meV_per_atom": 8, "magnetic_order": "antiferromagnetic"}, "notes_on_the_results": {"notes": ["The remaining notes are on the crystal's structure and ground state.", "The crystal's relaxation moved far from the starting structure."]}, "run_times": {"this_property": ["Our DFT code, r²SCAN single point with Bader charges (12 atoms, 588 k-points, spin-polarised): 38 s on 16 vCPUs (AMD EPYC)."]}}